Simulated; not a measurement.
{"formula": "Ti2FeRu2Rh3B2", "space_group": "Pbam", "property": "electric field gradients and quadrupole couplings", "method": {"name": "r²SCAN", "program": "dft", "known_error": "In our tests on 74 crystals, none a known magnet or with a U, 83 quadrupole couplings lay typically 10% from the measured ones, but small ones can be far off, and in four salts with nearly degenerate d orbitals Fe's Mössbauer splittings were mostly 1.6 to 3 times too large."}, "notes": ["The gradients are for atoms at rest. Vzz is the tensor's principal value of largest size. A coupling is the size of eQVzz/h, for the isotope's tabulated quadrupole moment Q (Stone, IAEA, INDC(NDS)-0833, 2021). A site's number counts its element's sites in the structure's order.", "The gradients are those of the magnetic state, whose order, uneven filling of the orbitals or slight distortion can give a site a gradient or an asymmetry that the structure's symmetry forbids. Where it makes a site's atoms differ, the largest is given. An NQR line leaves out the hyperfine field of that order, which would split it.", "The remaining notes are on the crystal's structure and ground state.", "r²SCAN puts the magnetic metals Cr, Fe and Co too low in energy beside many of their compounds, so one that has been made can seem unstable, most of all where that element is among its competing phases.", "r²SCAN can give a metal moments that are too large, or that the real one lacks, and can choose the wrong order."], "caution": "Some of these results are doubtful; see the notes after them.", "values": {"sites": {"Ti": {"Vzz_1e21_V_per_m2": 1.84, "asymmetry": 0.28, "isotope": "49Ti", "quadrupole_coupling_size_MHz": 11.0, "highest_NQR_line_MHz": 2.34}, "Fe": {"Vzz_1e21_V_per_m2": 1.36, "asymmetry": 0.9}, "Ru": {"Vzz_1e21_V_per_m2": 2.07, "asymmetry": 0.58, "isotope": "101Ru", "quadrupole_coupling_size_MHz": 23.1, "highest_NQR_line_MHz": 6.55}, "Rh1": {"Vzz_1e21_V_per_m2": -6.69, "asymmetry": 1.0}, "Rh2": {"Vzz_1e21_V_per_m2": 4.64, "asymmetry": 0.58}, "B": {"Vzz_1e21_V_per_m2": 0.37, "asymmetry": 0.4, "Vzz_axis": "at 83° to its shortest bond (to Ru)", "isotope": "11B", "quadrupole_coupling_size_MHz": 0.362, "highest_NQR_line_MHz": 0.186}}}, "structure": {"cell": {"a": 9.045, "b": 9.213, "c": 2.992}, "sites": [["Ti", "4g", 0.1771, 0.3211, 0], ["Fe", "2a", 0, 0, 0], ["Ru", "4h", 0.0718, 0.7856, 0.5], ["Rh", "2d", 0, 0.5, 0.5], ["Rh", "4h", 0.2145, 0.0709, 0.5], ["B", "4g", 0.1229, 0.6287, 0]], "relaxed_in": "r²SCAN", "starting_structure": "a calculated one from the Materials Project"}, "ground_state": {"method": "r²SCAN", "program": "dft", "energy_above_hull_meV_per_atom": 20, "magnetic_order": "ferromagnetic", "kind_of_order_is_decided_in_this_method": false}, "notes_on_the_results": {"notes": ["By Löwdin's projections, B's p orbital along the axis of Vzz holds 0.89 electrons, and the two across it 0.89 each on average. These counts move charge from anions to cations, so they compare only between sites with like neighbours, and to about 0.03 electron. In our tests an imbalance of under 0.2 electron followed the gradient poorly.", "At Ti, Fe, Ru, Rh1 and Rh2, a coarser mesh of k-points may change the gradient by up to a quarter, or by 0.04 × 10²¹ V/m² where it is small.", "Where the asymmetry is near 1, Vzz's sign and axis say little.", "The remaining notes are on the crystal's structure and ground state.", "The magnetic order is undecided, since the lowest states are too close to rank with confidence."]}, "run_times": {"this_property": ["r²SCAN single point with electric field gradients, 2 runs (20 atoms, spin-polarised): 1.9 min (352 k-points) and 2.7 min (750 k-points) on 16 vCPUs (Intel Xeon).", "r²SCAN single point (20 atoms, 352 k-points, spin-polarised): 2.0 min on 16 vCPUs (Intel Xeon).", "Together these used 1.8 vCPU-hours."]}}